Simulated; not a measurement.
{"formula": "VRh2Zn", "space_group": "Pmmm", "property": "surface energy and work function", "of": {"face": "(0 1 0)", "termination": "half a plane of Rh, with Zn at 1.38 Å beneath it as cut"}, "method": {"name": "r²SCAN on a slab", "program": "dft", "known_error": "In our r²SCAN tests on four faces of Fe and Ni, work functions were 0.25 to 1.0 eV too low, and Fe's mean surface energy matched measurement; other magnets' are untested."}, "notes": ["The slab was started in the crystal's magnetic order, and no other was tried at the face.", "The surface stress is rough: in our test on one face of a metal, it went from 0.8 to 1.9 N/m with the mesh and the thickness.", "The moments are sizes, for each element's outermost atoms, however deep those lie. Each is within a sphere whose radius is about 0.4 of its atom's shortest bond, so a change in that bond at the face changes the value by that alone.", "The cut leaves half of one plane on each side, and a face that ends in a whole plane can have very different values.", "The slab is bare and stoichiometric. A learned potential (PET-OMat) chose its cut and starting positions, from which r²SCAN relaxed it. A reconstruction may have been missed, and no other thickness was tried.", "The remaining notes are on the crystal's structure and ground state.", "r²SCAN can give a metal moments that are too large, or that the real one lacks, and can choose the wrong order."], "caution": "Some of these results are doubtful; see the notes after them.", "values": {"surface_energy_J_per_m2": 2.47, "work_function_eV": 3.83, "tensile_surface_stress_averaged_over_directions_N_per_m": 2.3, "outer_atoms_move_out_from_slab_middle_A": {"Rh": -0.21}, "moment_within_spheres_of_topmost_atoms_μB": {"V": 1.03}, "their_moment_within_spheres_in_the_crystal_μB": {"V": 1.06}}, "structure": {"cell": {"a": 2.968, "b": 5.89, "c": 6.152}, "sites": [["V", "2m", 0, 0.2292, 0], ["Rh", "2s", 0.5, 0, 0.2611], ["Rh", "2t", 0.5, 0.5, 0.2329], ["Zn", "2n", 0, 0.2653, 0.5]], "relaxed_in": "r²SCAN", "starting_structure": "a calculated one from the Alexandria database", "slab": {"atoms": 16, "thickness_A": 11.8, "surface_cell": {"a": 2.97, "b": 6.15, "gamma": 90.0}}}, "ground_state": {"method": "r²SCAN", "program": "dft", "energy_above_hull_meV_per_atom": 6, "magnetic_order": "antiferromagnetic"}, "notes_on_the_results": {"notes": ["Those differ slightly, which adds to the error of any difference between the runs, and can by itself fail a check.", "The cut breaks 21.9 Rh–Zn (2.61 Å), 21.9 V–Rh (2.61 Å), 16.4 Rh–Rh (2.87 to 2.95 Å), 5.5 V–V (3.19 Å) and 5.5 Zn–Zn (2.76 Å) bonds per nm², for the two new faces together.", "Another cut of this face gives 2.45 J/m², as the mean of its two sides.", "The remaining notes are on the crystal's structure and ground state.", "The crystal's relaxation began in space group P4/mmm with 4 atoms in the primitive cell, and didn't keep that symmetry.", "Against the structure on which the magnetic orders were first compared, the lowest one's relaxation shifts atoms by up to 0.12 Å."]}, "run_times": {"this_property": ["The learned potential PET-OMat, first guess at the structure, which DFT may not use (16 atoms): 10 s on 4 vCPUs (AMD EPYC).", "The learned potential PET-OMat, screening and relaxations of candidate slabs, 3 runs (at most 96 atoms): from 49 s (1 face) to 5.2 min (12 faces) on 16 vCPUs (AMD EPYC), summing to 7.0 min.", "r²SCAN relaxation in a fixed cell, 6 runs (spin-polarised, cell with vacuum): from 65 s (32 atoms, 52 k-points, 6 steps) to 6.0 min (48 atoms, 39 k-points, 9 steps) on 16 vCPUs, summing to 21 min.", "r²SCAN single point, 9 runs (spin-polarised): from 34 s (16 atoms, 1,045 k-points) to 2.8 min (48 atoms, 76 k-points, cell with vacuum) on 16 vCPUs, summing to 13 min.", "r²SCAN relaxation in a fixed cell (16 atoms, 78 k-points, spin-polarised, cell with vacuum, 5 steps): 9.3 min on 16 vCPUs (Intel Xeon).", "Together these used 13 vCPU-hours.", "These runs were for 6 cuts of its faces together."]}}